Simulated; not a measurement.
{"formula": "SrTa2O6", "space_group": "C2/m", "property": "dielectric response", "method": {"name": "r²SCAN perturbation theory, at 0 K", "program": "dft", "known_error": "In our tests against measurements, in r²SCAN, electronic permittivities under 5, in transition metals' compounds, were typically 10% off (4 crystals), and static ones under 20 were 4% off (85, mostly measured at room temperature)."}, "notes": ["The indices and the reflectance, at normal incidence, hold well below the gap and above the vibrations, and the polarisability is by Clausius and Mossotti's relation. A single permittivity is a mean over directions, and the single index and the reflectance follow from the mean electronic permittivity. The principal indices are listed lowest first, and the birefringence is their spread.", "Tensors have x along a and y in the plane of a and b, and a Born tensor is that of the atom at its site's listed position, with a row for each direction of the field. An element's sites are numbered in the structure's order.", "The listed frequencies are harmonic, at Γ and transverse, with each degenerate set given once. Stability away from Γ wasn't calculated.", "The values leave out spin–orbit coupling.", "The remaining notes are on the crystal's structure and ground state.", "In a wide-gap oxide of Ti, V, Nb, Ta, Mo or W, the gap in r²SCAN is typically 0 to 15% below the measured edge of absorption, by our tests."], "values": {"static_permittivity": 12.2, "electronic_permittivity": 3.61, "ionic_permittivity": 8.61, "refractive_index": 1.9, "principal_refractive_indices": [1.807, 1.914, 1.977], "birefringence": 0.17, "reflectance_below_the_gap": 0.096, "electronic_polarisability_Å3_per_formula_unit": 14.7, "static_permittivity_tensor": [[14.6, 0, 2.35], [0, 13.1, 0], [2.35, 0, 8.95]], "electronic_permittivity_tensor": [[3.78, 0, 0.26], [0, 3.66, 0], [0.26, 0, 3.4]], "born_charges_e": [{"site": "Sr", "mean": 2.75, "tensor": [[2.56, 0, -0.17], [0, 2.47, 0], [0.35, 0, 3.23]]}, {"site": "Ta", "mean": 5.42, "tensor": [[5.93, 0, 0.99], [0, 5.94, 0], [0.57, 0, 4.38]]}, {"site": "O1", "mean": -2.14, "tensor": [[-3.53, 0, -0.22], [0, -1.01, 0], [-0.17, 0, -1.88]]}, {"site": "O2", "mean": -2.55, "tensor": [[-1.95, 0, 0.54], [0, -4.57, 0], [0.5, 0, -1.14]]}, {"site": "O3", "mean": -2.1, "tensor": [[-1.73, 0, -1.23], [0, -1.59, 0], [-1.07, 0, -2.97]]}], "infrared_active_frequencies_cm-1": [106, 121, 153, 213, 256, 296, 311, 388, 486, 525, 687, 817], "permittivity_that_each_adds": [0.01, 0.9, 1.01, 1.11, 1.45, 1.22, 0.67, 0.06, 0.5, 1.0, 0.54, 0.13], "other_optical_frequencies_cm-1": [112, 134, 184, 193, 263, 302, 326, 483, 502, 682, 735, 859], "highest_polar_longitudinal_frequency_cm-1": 887}, "measured": ["Measured on SrTa2O6 (phase not stated): static permittivity 110."], "structure": {"cell": {"a": 9.982, "b": 3.864, "c": 7.558, "beta": 114.86}, "sites": [["Sr", "2a", 0, 0, 0], ["Ta", "4i", 0.1762, 0, 0.6171], ["O", "4i", 0.0129, 0, 0.6752], ["O", "4i", 0.3005, 0, 0.4363], ["O", "4i", 0.3258, 0, 0.8604]], "relaxed_in": "r²SCAN", "starting_structure": "a calculated one from the Alexandria database"}, "ground_state": {"method": "r²SCAN", "program": "dft", "energy_above_hull_meV_per_atom": 54, "magnetic_order": "none"}, "notes_on_the_results": {"notes": ["Of the 8.61 that the ions add to the mean permittivity, 1.45 comes from the vibration at 256 cm⁻¹ (kinetic energy 89% O), 1.22 from that at 296 cm⁻¹ (86% O and 13% Ta) and 1.11 from that at 213 cm⁻¹ (82% O and 12% Sr). The lowest vibration that adds 0.1 or more is at 121 cm⁻¹ (80% Sr and 13% Ta), and adds 0.90. The polar vibrations' mean frequency, weighted by what each adds and taken over inverse squares, is 218 cm⁻¹.", "The lowest optical vibration's kinetic energy is 75% Sr and 20% Ta, and the highest one's 95% O.", "The structure's symmetry forbids piezoelectricity.", "The remaining notes are on the crystal's structure and ground state.", "The crystal lies 54 meV per atom above another structure of this formula, a measured one (COD 1534928) in space group Pnma."]}, "run_times": {"this_property": ["r²SCAN DFPT Γ-point phonons, permittivity and Born charges with their ground state (9 atoms, 72 k-points, further k-points of its own for the field's response): 18 s on 16 vCPUs (AMD EPYC)."]}}